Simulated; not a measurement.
{"formula": "Sr3La4Se8", "space_group": "C2/m", "property": "band gap", "method": {"name": "HSE06, without phonons or spin–orbit coupling", "program": "dft", "known_error": "In our tests HSE06 closed several narrow gaps, of up to 0.3 eV, and an optical one of 0.75 eV. A zero can also be false where the real crystal has a lower symmetry."}, "notes": ["The calculation keeps the crystal's symmetry, so it could miss a gap that needs orbitals or charges to order, or atoms to pair."], "values": {"band_gap_eV": 0.0}, "structure": {"cell": {"a": 12.24, "b": 12.26, "c": 8.661, "beta": 134.78}, "sites": [["Sr", "2a", 0, 0, 0], ["Sr", "4e", 0.25, 0.25, 0], ["La", "2b", 0, 0.5, 0], ["La", "2d", 0, 0.5, 0.5], ["La", "4f", 0.25, 0.25, 0.5], ["Se", "4g", 0, 0.2512, 0], ["Se", "4h", 0, 0.2531, 0.5], ["Se", "4i", 0.2536, 0, 0.5041], ["Se", "4i", 0.2596, 0, 0.0115]], "relaxed_in": "r²SCAN+rVV10", "starting_structure": "a calculated one from the Alexandria database"}, "ground_state": {"method": "r²SCAN+rVV10", "program": "dft", "energy_above_hull_meV_per_atom": 69, "band_gap_eV": 0.0, "magnetic_order": "none"}, "run_times": {"this_property": ["HSE06 single point with band energies (15 atoms, 36 k-points, bands at 9 k-points): 66 s on 32 vCPUs (Intel Xeon)."]}}